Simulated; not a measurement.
{"fragment": "H2", "formula": "H2", "covered_by": "(MeCp)*, 2 in the cell, or 1.2 a nm²", "abbreviations": {"MeCp": "methylcyclopentadienyl, C6H7"}, "face": "Ir(111)", "about": "Part of a network of reactions for the thermal atomic layer deposition of Ir on itself. The slab was cut from the crystal at rev-vdW-DF2's lattice (a = 3.859 Å), and is 11.1 Å thick, with its lowest 67% of atoms held. In rev-vdW-DF2's tests of this slab with Cl, CO and an adatom, a finer k-mesh than the energies' moved an energy of adsorption by up to 0.02 eV (1.0%), a wider cell (where the site was the same) by 0.05 eV (2.3%), and more held layers by 0.06 eV (2.9%), where the percentages are of those energies' mean size.", "method": "Plane-wave PAW DFT in our DFT code. rev-vdW-DF2 made the structures and vibrations, from starts that learned potentials proposed, and r²SCAN+rVV10, optB88-vdW and RPBE are single points on those structures. optB88-vdW is close kin to rev-vdW-DF2, so their agreement shows little. RPBE has no dispersion, so it binds large fragments too weakly, to the slab and to each other. A star marks what is adsorbed. Energies are electronic, with no zero-point energy unless they say so. PET-MAD ran with D3 dispersion. The slab is Ir150, with its lowest 100 atoms held, in a cell of 1.61 nm² by 27.5 Å, with a dipole correction. Its k-mesh is 2×2 shifted for structures and 3×3 shifted for energies, which are extrapolated from a Gaussian smearing of 0.2 eV. Each energy had a search for lower electronic states. rev-vdW-DF2's also tested for a magnet, and the other methods have spin only where it found one. In a bond or a structure the slab's atoms are marked (s) and the layer's (l), and z is from the slab's highest atom under the layer alone. Atoms count as bonded within 1.22 times the sum of their covalent radii plus 0.1 Å, and hollows of different stacking aren't told apart. Wavenumbers are with the slab held still, so by the reduced mass the stretch of a bond to one of its atoms is too low, by up to about half where that atom is much the lighter. The layer is held still too, so the stretch of a heavy atom's bond to one of its light atoms can be several times too low. The layer's copies are spectators, and whatever the equation names is added to them. Every structure has that same count, which stay whole on the slab but are arranged anew, and its energy is taken against the layer alone, as its own search arranged it, which needn't be the lowest way. What is added can squeeze the spectators into the rest of a small cell, which can cost more than on a wide face at this coverage. Only a metal atom that is added, bare or in a complex, may bond to spectators, and not if one of its ligands is their like. Any other bond to one counts as another species, and so as another step. Whether such a layer would form, or last at a process's temperature, isn't tested here.", "the_layer_alone_in_rev-vdW-DF2": {"copies_by_their_bonds": {"C to 1 Ir (×5)": 2}}, "known_errors": ["Against 9 binding energies of H, O and small molecules on Ru, Rh and Ir, derived from measurements, the mean absolute error was 0.33 eV (29% of the mean size) in rev-vdW-DF2, 0.49 (43%) in r²SCAN+rVV10, 0.33 (29%) in optB88-vdW and 0.29 (25%) in RPBE. In rev-vdW-DF2, all of them were too strong. RPBE's error is mostly that of NH₃ and two alkanes, which it binds too weakly or not at all. In rev-vdW-DF2, 7 differences between them of over 0.2 eV (0.61 on average) were 25% off, and 100% had the right sign. So rev-vdW-DF2 missed our pass mark (0.2 eV and 25%, with differences under 50% off and 85% right in sign). Trends between faces are barely tested. No measured case had a halogen, a precursor or a large ligand, or was on Mo or a compound.", "That check is of clean faces. Among spectators only two values were checked, water's binding among O on Ru and CO's barrier to burning among O on Rh (with 0.44 of a layer, against the measured 0.5), and the mean absolute error was 0.18 eV (20% of the mean size) in rev-vdW-DF2, 0.33 (37%) in r²SCAN+rVV10, 0.18 (21%) in optB88-vdW and 0.27 (30%) in RPBE. These are too few for a pass.", "A lower arrangement may exist. A fragment that is no step's reactant has seldom had such a start.", "Of 161 random states and tops on covered faces, a search twice as long from another seed found one lower by over 0.1 eV for 29 (18%), by 1.12 eV at most, and only a higher one for 25. It found one for 1 of the 2 that had none.", "In 14 random cases with no spin in the narrower cells, VASP's r²SCAN+rVV10 gave the saddles' heights over their two ends within 0.008 eV of this program's on average (1.0% of their mean size), and 0.04 eV at worst."], "search": "The learned potential PET-MAD relaxed 56 starts, and then 32 changes to the lowest. The starts brought the free molecule down onto the layer or into a hole in it, or took its poses from the clean face, so a lower form may lie behind a barrier. Some were set aside, as it broke up (1 start). Another learned potential relaxed the lowest again. DFT relaxed 5 of the proposed structures.", "reaction": "H2(g) → H2*", "its_energy_eV": {"covered": {"rev-vdW-DF2": -0.08, "r²SCAN+rVV10": -0.09, "optB88-vdW": -0.1, "RPBE": 0.02, "range": "0.12 eV, of values near zero (0.02 eV without RPBE)", "signs": "too near zero to tell"}, "clean": {"rev-vdW-DF2": -0.05, "r²SCAN+rVV10": -0.06, "optB88-vdW": -0.06, "RPBE": 0.02}}, "rise_from_the_clean_face_eV": {"rev-vdW-DF2": -0.04, "r²SCAN+rVV10": -0.03, "optB88-vdW": -0.05, "RPBE": -0.01, "range": "0.04 eV, of values near zero (0.02 eV without RPBE)", "signs": "too near zero to tell"}, "in_rev-vdW-DF2": {"bonded": "it lies clear of the slab", "bonded_on_the_clean_face": "no bond to the slab", "bonds_to_the_slab_Å": "none, and the nearest contact is 3.26 Å", "own_bonds_Å": {"H1–H2": 0.75}, "bader_charge_e": -0.01, "bader_charges_e": {"H1": 0.01, "H2": -0.02}, "work_function_eV": {"the_layer_alone": 4.43, "with_it": 4.43}, "wavenumbers_cm-1": "67 118 143 237 259 4227", "to_the_nearest_spectators_Å": ["H1–H(l) 2.77", "H1–H(l) 3.29"], "structure_Å": "H1 0.00 0.00 2.99; H2 0.16 0.14 3.72; H(l) 0.89 2.58 2.49; H(l) -1.52 2.91 2.81"}, "notes": ["Some of the clean face's values are from a cell of another width."], "run_times": ["a search for a fragment's layers with the learned potential PET-MAD (241 atoms): 2,875 s on 16 vCPUs (AMD EPYC).", "anneals by molecular dynamics, and relaxations with a learned potential, and not DFT (176 atoms): 143 s on one shared H100.", "relaxations with a learned potential, and not DFT, 2 runs (176 to 178 atoms): 1 to 2 s each on one shared H100.", "rev-vdW-DF2 relaxation of a slab in our DFT code, 9 runs (176 to 178 atoms): 231 to 589 s each on 16 vCPUs (AMD EPYC, Intel Xeon).", "a run of our DFT code that needed more memory, 3 runs (176 to 178 atoms): 239 to 361 s each on 16 vCPUs (AMD EPYC, Intel Xeon).", "rev-vdW-DF2 single point on a slab in our DFT code, with a search for lower electronic states, 3 runs (176 to 178 atoms): 678 to 2,517 s each on 32 vCPUs (AMD EPYC, Intel Xeon).", "a search for a fragment's poses with the learned potential PET-MAD (152 atoms): 260 s on 16 vCPUs (AMD EPYC).", "a search for a fragment's poses among spectators with the learned potential PET-MAD (178 atoms): 425 s on 16 vCPUs (AMD EPYC).", "r²SCAN+rVV10 single point on a slab in our DFT code, with a search for lower electronic states, 2 runs (176 to 178 atoms): 630 to 817 s each on 16 vCPUs (AMD EPYC, Intel Xeon).", "optB88-vdW single point on a slab in our DFT code, with a search for lower electronic states, 2 runs (176 to 178 atoms): 334 to 429 s each on 16 vCPUs (Intel Xeon).", "RPBE single point on a slab in our DFT code, with a search for lower electronic states, 2 runs (176 to 178 atoms): 196 to 204 s each on 16 vCPUs (AMD EPYC).", "rev-vdW-DF2 single point on a slab in our DFT code, with a search for lower electronic states (176 atoms): 246 s on 16 vCPUs (AMD EPYC).", "rev-vdW-DF2 force constants of an adsorbate by finite differences in our DFT code (178 atoms): 557 s on 16 vCPUs (AMD EPYC)."]}